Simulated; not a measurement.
{"formula": "SrCoAuP", "space_group": "P4/nmm", "property": "altermagnetism and spin splitting", "method": {"name": "r²SCAN", "program": "dft", "known_error": "Its classing of a given order agreed with a second analysis for all 137 antiferromagnets in our tests, so it is as sure as the calculated order and structure."}, "notes": ["The values leave out spin–orbit coupling.", "The remaining notes are on the crystal's structure and ground state.", "r²SCAN puts the magnetic metals Cr, Fe and Co too low in energy beside many of their compounds, so one that has been made can seem unstable, most of all where that element is among its competing phases.", "r²SCAN can give a metal moments that are too large, or that the real one lacks, and can choose the wrong order."], "caution": "The crystal's structure or ground state is in some doubt; see the notes after the results.", "values": {"is_altermagnet": false, "largest_spin_moment_within_a_sphere_μB": 0.66}, "structure": {"origin_choice": 2, "cell": {"a": 3.847, "c": 10.695}, "sites": [["Sr", "2c", 0.25, 0.25, 0.2525], ["Co", "2a", 0.75, 0.25, 0], ["Au", "2b", 0.75, 0.25, 0.5], ["P", "2c", 0.25, 0.25, 0.8969]], "relaxed_in": "r²SCAN", "starting_structure": "a calculated one from the Alexandria database"}, "ground_state": {"method": "r²SCAN", "program": "dft", "energy_above_hull_meV_per_atom": 61, "magnetic_order": "antiferromagnetic", "kind_of_order_is_decided_in_this_method": false}, "notes_on_the_results": {"notes": ["In the calculated order, spins are parallel out to 9.81 Å, and opposed in all of the Co–Co pairs at 10.70 Å and in none at 10.88 Å. The real crystal's pattern can be another.", "It isn't an altermagnet, since a translation takes one spin's atoms to the other's, which makes the two spins' bands the same at every k-point. None of the orders that were searched is one.", "The remaining notes are on the crystal's structure and ground state.", "The magnetic order is undecided, since the lowest states are too close to rank with confidence."]}}